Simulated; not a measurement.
{"formula": "Tl3VS4", "space_group": "I-43m", "property": "relaxed structure and ground state", "method": {"name": "r²SCAN-L", "program": "VASP 6.6.1", "in_general": "The crystal is relaxed with density functional theory in VASP, a plane-wave PAW code, using r²SCAN-L, a meta-GGA functional that takes the density's Laplacian in place of the orbitals' kinetic energy, with spin. DFT starts from a learned potential's guess (PET-MAD or PET-OMat) where that lies near the starting structure, and from the starting structure too where the guess goes far. A few collinear magnetic orders are tried wherever a moment survives, and the relaxation keeps the starting symmetry unless such an order lowers it. All this is at 0 K, for perfectly ordered crystals, without zero-point energy, spin–orbit coupling, a Hubbard U or long-range dispersion forces. VASP gives the energies, forces and stresses, and our own optimiser moves the atoms and the cell, with the stress corrected for the finite cutoff. With moments it converges badly in VASP at these settings. In our tests on 16 small magnets a tenth of its runs failed, and only four crystals had a result after four or more hours on 16 CPUs. Four elements that it doesn't take here converged in it to energies that seem too low by over 0.1 eV per atom, and a compound could do the same.", "caveats": ["Spin–orbit coupling, which is left out, may narrow this gap. In our tests on 202 insulators with thallium, pooled over methods from PBE and r²SCAN to hybrids and G₀W₀, it took 0.15 eV off the gap in the median, and up to 1.0.", "In our tests this functional took one or more elements, which it isn't run on, to energies that seem too low by over 0.1 eV per atom. A compound could do the same."]}, "structure": {"cell": {"a": 7.62}, "sites": [["Tl", "6b", 0, 0.5, 0.5], ["V", "2a", 0, 0, 0], ["S", "8c", 0.1636, 0.1636, 0.1636]], "relaxed_in": "r²SCAN-L", "starting_structure": "a measured one from the Crystallography Open Database", "before_relaxation": {"space_group": "I-43m", "cell": {"a": 7.504}, "sites": [["Tl", "6b", 0, 0.5, 0.5], ["V", "2a", 0, 0, 0], ["S", "8c", 0.167, 0.167, 0.167]]}}, "values": {"volume_Å3_per_atom": 27.66, "density_g_per_cm3": 5.95, "formation_energy_eV_per_atom": -0.759, "band_gap_eV": 2.06, "least_direct_gap_eV": 2.06, "magnetic_order": "none"}, "measured": ["Measured at an unlisted temperature: a = 7.504 Å (Comptes Rendus Hebdomadaires des Seances de l'Academie des Sciences, Serie C, Sciences Chimiques 287, 47, 1978; COD 1530958). The relaxed volume is 4.7% larger. In the measured cell, the relaxed fractional coordinates put every atom within 0.05 Å of its measured place."], "notes_on_the_results": {"notes": ["Relaxed Tl₃VS₄: space group I-43m, 8 atoms in the primitive cell, 27.66 Å³ per atom, 5.95 g/cm³", "Neighbours: Tl has 4 S at 3.11 Å [TlS₄, with angles of 69 and 133°]. V has 4 S at 2.16 Å [VS₄ tetrahedron]. S has 1 V at 2.16 Å and 3 Tl at 3.11 Å. The shortest Tl–Tl distance is 3.81 Å and Tl–V 3.81 Å.", "Formation energy: −0.759 eV per atom, from hcp Tl (space group P6_3/mmc), bcc V (space group Im-3m) and orthorhombic S₈ (space group Fddd).", "Magnetism: no moments survive from a start with parallel spins.", "Band gap (r²SCAN-L): 2.06 eV, direct, at N. Spin–orbit coupling, which is left out, may narrow this gap. In our tests on 202 insulators with thallium, pooled over methods from PBE and r²SCAN to hybrids and G₀W₀, it took 0.15 eV off the gap in the median, and up to 1.0."]}, "run_times": {"this_calculation": ["VASP, r²SCAN-L single point (8 atoms, 3×3×3 k-mesh, spin-polarised, light settings): 1.7 min on 4 vCPUs (AMD EPYC).", "The learned potential PET-OMat, finite-difference Hessian to precondition DFT's relaxation, 2 runs (8 atoms): 8 to 13 s each on 4 vCPUs.", "VASP, r²SCAN-L relaxation (8 atoms, 3×3×3 k-mesh, 4 steps): 12 min on 4 vCPUs (AMD EPYC).", "VASP, r²SCAN-L relaxation (8 atoms, 5×5×5 k-mesh, 3 steps): 4.4 min on 16 vCPUs (AMD EPYC).", "VASP, r²SCAN-L single point with band energies (8 atoms, 4×4×4 k-mesh, bands at 89 k-points): 7.4 min on 4 vCPUs (AMD EPYC).", "Together these used 2.6 vCPU-hours."]}}